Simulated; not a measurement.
{"formula": "Zr", "space_group": "P6_3/mmc", "property": "surface energy and work function", "of": {"face": "(0 0 0 1)", "terminations": ["Zr, with Zr at 2.59 Å beneath it as cut", "Zr, with Zr at 2.59 Å beneath it as cut"]}, "method": {"name": "r²SCAN on a slab", "program": "dft", "known_error": "In our r²SCAN tests, work functions were 0.2 eV too low on average and up to 0.7 (37 faces of 16 crystals), and five elements' mean surface energies within 21% of measurement; compounds' are untested."}, "notes": ["The surface stress is rough: in our test on one face of a metal, it went from 0.8 to 1.9 N/m with the mesh and the thickness.", "The cut breaks 32.9 Zr–Zr (3.20 Å) bonds per nm², for the two new faces together.", "The slab's two sides end in the same planes, but their atoms may lie differently, so its energy and stress are their means, and any pair of numbers has one for each.", "The slab is bare and stoichiometric. A learned potential (PET-OMat) chose its cut and starting positions, from which r²SCAN relaxed it, with its middle held. A reconstruction may have been missed, and no other thickness was tried.", "The remaining notes are on the crystal's structure and ground state.", "A crystal with this formula and space group has been made, but this one began from another, predicted structure, and needn't have the same arrangement of atoms."], "values": {"mean_surface_energy_J_per_m2": 1.63, "work_function_eV": [4.27, 4.24], "mean_tensile_surface_stress_averaged_over_directions_N_per_m": 1.3, "outer_atoms_move_out_from_slab_middle_A": [{"Zr": -0.1}, {"Zr": -0.09}]}, "measured": ["Measured on Zr (α (hcp), P63/mmc): mean surface energy 1.9 J/m².", "Measured on Zr (phase not stated): work function 4.12 eV (thermal work function, thermionic).", "Measured on Zr (phase not stated): work function 4.1 eV (polycrystal, Richardson value with fitted prefactor, thermionic emission).", "Measured on Zr (phase not stated): work function 4.12 eV (Richardson value, thermionic emission)."], "structure": {"cell": {"a": 3.243, "c": 10.363}, "sites": [["Zr", "2a", 0, 0, 0], ["Zr", "2c", "1/3", "2/3", 0.25]], "relaxed_in": "r²SCAN", "starting_structure": "a calculated one from the Alexandria database", "slab": {"atoms": 8, "thickness_A": 20.7, "surface_cell": {"a": 3.24, "b": 3.24, "gamma": 120.0}}}, "ground_state": {"method": "r²SCAN", "program": "dft", "energy_above_hull_meV_per_atom": 68, "magnetic_order": "none"}, "notes_on_the_results": {"notes": ["The remaining notes are on the crystal's structure and ground state.", "Another structure of this formula, a measured one (COD 9008523) in space group P6_3/mmc too but with its atoms arranged differently, lies 56 meV per atom below the crystal."]}, "run_times": {"this_property": ["The learned potential PET-OMat, first guess at the structure, which DFT may not use (4 atoms): 8 s on 4 vCPUs (Intel Xeon).", "The learned potential PET-OMat, screening and relaxations of candidate slabs, 3 runs (at most 112 atoms): from 27 s (1 face) to 3.9 min (14 faces) on 16 vCPUs, summing to 5.4 min.", "r²SCAN relaxation in a fixed cell, 4 runs (cell with vacuum): from 10 s (8 atoms, 144 k-points, 5 steps) to 59 s (24 atoms, 48 k-points, 7 steps) on 16 vCPUs (AMD EPYC), summing to 3.0 min.", "r²SCAN single point, 3 runs (24 atoms, cell with vacuum): from 33 s (85 k-points) to 51 s (102 k-points) on 16 vCPUs (AMD EPYC), summing to 2.1 min.", "r²SCAN single point, 4 runs: from 7 s (4 atoms, 2,023 k-points) to 40 s (4 atoms, 2,295 k-points) on 4 vCPUs (AMD EPYC), summing to 95 s.", "Together these used 2.9 vCPU-hours.", "These runs were for 4 cuts of its faces together."]}}